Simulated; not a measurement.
{"formula": "AgIrTeO6", "space_group": "P-31c", "property": "effective masses", "method": {"name": "r²SCAN without spin–orbit coupling or phonons, as the bare bands' conductivity masses, averaged over each edge's carriers at 300 K", "program": "The DFT code and BoltzTraP2 26.3.1", "known_error": "Our tests don't cover masses that fail their checks, or that are from a gap under 0.1 eV."}, "notes": ["Carrier masses, by BoltzTraP2 on the DFT code's bands in r²SCAN without spin–orbit coupling, whose gap is 0.07 eV. They are averaged over the carriers in all of a band edge's valleys at 300 K, with one relaxation time. Below, k is in the reciprocal axes of the conventional cell. The figures in these notes are only a guide, and aren't given as values.", "Values are capped at 50 mₑ. A heavier mass is only rough, and the interpolation's noise can make it far too light.", "The remaining notes are on the crystal's structure and ground state.", "The magnetic orders were compared without spin–orbit coupling, which is strong on Ir, and can change which is lowest.", "r²SCAN can choose the wrong magnetic order, or give one to a crystal that really has none."], "caution": "Some of these results are doubtful; see the notes after them.", "values": {"electron_mass_mₑ": null, "hole_mass_mₑ": null}, "structure": {"cell": {"a": 5.224, "c": 9.811}, "sites": [["Ag", "2b", 0, 0, 0], ["Ir", "2c", "1/3", "2/3", 0.25], ["Te", "2d", "2/3", "1/3", 0.25], ["O", "12i", -0.0008, 0.3734, 0.1404]], "relaxed_in": "r²SCAN", "starting_structure": "a calculated one from the Alexandria database"}, "ground_state": {"method": "r²SCAN", "program": "dft", "energy_above_hull_meV_per_atom": 22, "magnetic_order": "antiferromagnetic", "kind_of_order_is_decided_in_this_method": false}, "notes_on_the_results": {"notes": ["Electrons, whose edge lies at a point near k = (0.25, 0.25, 0.38): 2.07 mₑ in the ab plane and 86 along c, with a harmonic mean of 3.07. Their density-of-states mass, with all bands and valleys, is 9.64 mₑ. At the edge's own wavevector, the next band of its spin lies 0.41 eV higher. Among the states within 0.1 eV of the edge, that vertical distance falls to about 0.24 eV.", "Holes, whose edge lies at a point near k = (0.67, −0.33, 0.27): 0.72 mₑ in the ab plane and 53 along c, with a harmonic mean of 1.07. Their density-of-states mass, with all bands and valleys, is 2.88 mₑ. At the edge's own wavevector, the next band of its spin lies 0.16 eV lower. Among the states within 0.1 eV of the edge, that vertical distance falls to about 0.07 eV.", "With a gap under 0.1 eV the masses are unsure, since a slight error in the levels could close it, or change a light mass greatly.", "The remaining notes are on the crystal's structure and ground state.", "The magnetic order is undecided, since the states that were compared may fill their orbitals differently.", "Without a U, the gap in r²SCAN of a compound with moments on an open d shell can be several times too narrow."]}, "run_times": {"this_property": ["r²SCAN single point with band energies, 6 runs (18 atoms, 405 k-points, spin-polarised): from 54 s (bands at 2 k-points) to 1.8 min (bands at 252 k-points) on 16 vCPUs (AMD EPYC), summing to 8.9 min.", "BoltzTraP2, band interpolation and Boltzmann transport (18 atoms, 10 bands, 580 irreducible k-points): 13 s on 4 vCPUs (AMD EPYC).", "Together these used 2.4 vCPU-hours."]}}